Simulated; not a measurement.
{"formula": "CoCr2O4", "space_group": "Fd-3m", "property": "an insulator's onset of absorption, refractive index and limiting solar efficiency", "method": {"name": "an absorption spectrum, starting from the crystal as relaxed in r²SCAN+U (U = 2.3 eV on Co and 1 eV on Cr)", "program": "dft", "settings": {"gap": "own", "wavelength": 589, "thickness": 500}, "run_in": "r²SCAN+U", "by_quantity": ["optical gap: r²SCAN+U with independent particles and r²SCAN+U's gap, where absorption reaches 1 per μm", "birefringence: r²SCAN+U with independent particles and r²SCAN+U's gap, at 589 nm; in size", "birefringence: r²SCAN+U with independent particles and r²SCAN+U's gap, at long wavelengths; in size", "electronic permittivity: r²SCAN+U with independent particles and r²SCAN+U's gap", "refractive index: r²SCAN+U with independent particles and r²SCAN+U's gap, at 589 nm", "refractive index: r²SCAN+U with independent particles and r²SCAN+U's gap, at long wavelengths"], "in_general": "Direct transitions are summed as independent particles, usually on r²SCAN's bands, and all are moved by one shift, to the chosen method's least direct gap. Excitons, local fields, phonons and spin–orbit coupling are left out. Abbe numbers are typically a quarter too high, and absorption near the edge is often only half the measured. The DFT code gives the shifted dielectric function and the gap's transitions, from few k-points, since it interpolates by k·p theory. Our own scripts work out the absorption, indices, Kane energy and a film's limiting efficiency under NREL's ASTM G173 spectrum."}, "notes": ["In a magnet one shift for all transitions is crude, and those within an ion's own shell, which colour many such crystals, are missing."], "values": {"photon_energy_at_which_absorption_reaches_1_per_μm_in_eV": 2.69, "height_of_the_onset_of_absorption_above_the_band_gap_in_eV": 0.03, "Kane_energy_of_the_transition_across_the_least_direct_gap_in_eV": 0.82, "spread_of_the_onset_of_absorption_between_polarisations_in_eV": 0, "absorption_coefficient_at_589_nm_in_per_μm": 0, "limiting_solar_efficiency_of_a_film_500_nm_thick_in_%": 8.9, "refractive_index_at_589_nm": 2.43, "refractive_index_at_589_nm_if_that_lies_below_the_direct_gap": 2.43, "long-wave_refractive_index_by_independent_particles": 2.28, "electronic_permittivity_by_independent_particles": 5.18, "birefringence_at_589_nm": 0, "birefringence_at_589_nm_if_that_lies_below_the_direct_gap": 0, "long-wave_birefringence_by_independent_particles": 0, "Abbe_number": null}, "structure": {"origin_choice": 2, "cell": {"a": 8.351}, "sites": [["Co", "8a", 0.125, 0.125, 0.125], ["Cr", "16d", 0.5, 0.5, 0.5], ["O", "32e", 0.2619, 0.2619, 0.2619]], "relaxed_in": "r²SCAN+U (U = 2.3 eV on Co and 1 eV on Cr)", "starting_structure": "a measured one from the Crystallography Open Database"}, "notes_on_the_results": {"notes": ["Optical spectrum by independent particles, in the DFT code with r²SCAN+U, without excitons, local fields, phonons or spin–orbit coupling. The least direct gap is the same as in r²SCAN+U, 2.67 eV. That is also its band gap, to within 0.02 eV.", "The transition across r²SCAN+U's least direct gap, at a point near k = (0.95, 0, 0), is weak: its Kane energy 2|p|²/m is 0.82 eV, as a mean over polarisations. That is summed over the 3 transitions within about 0.03 eV of the lowest. The first one at that point whose mean Kane energy is 1 eV or more lies 2.21 eV higher.", "Averaged over polarisations, absorption reaches 1 per μm (10⁴ cm⁻¹) at 2.69 eV, which is 0.03 eV above the band gap of 2.66 eV, and 10 per μm at 2.88 eV. At 589 nm (2.10 eV) there is none.", "Up to 10 eV, the mean ε₂ has peaks of 2.7 at 3.5 eV and 8.0 at 6.9 eV.", "With the ions held, the mean permittivity is 5.18 in the static limit, for a long-wave index of 2.28. At 589 nm the refractive index is 2.43. The index rises by 0.1956 from 656 to 486 nm, for an Abbe number of 7.3, which doesn't count, since the crystal absorbs at or near those wavelengths.", "Sunlight (AM1.5G) offers 4.4 mA/cm² above the band gap of 2.66 eV, of which a film 500 nm thick on a mirror, with no reflection at its front, absorbs 4.1. With only the radiative loss of a perfect absorber with that gap, the film's efficiency would be 8.9%."]}, "run_times": {"this_calculation": ["r²SCAN+U single point with independent-particle optics, 2 runs (14 atoms, 7×7×7 k-mesh, spin-polarised): 28 s (1 k-point for the optics, 51 empty bands) and 4.5 min (66 empty bands) on 4 vCPUs (AMD EPYC)."]}}